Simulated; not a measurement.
{"formula": "Li3PaNp2Te6", "space_group": "C2/m", "property": "electric field gradients and quadrupole couplings", "method": {"name": "r²SCAN+rVV10", "program": "dft", "known_error": "In our tests on 74 crystals, none a known magnet or with a U, 83 quadrupole couplings lay typically 10% from the measured ones, but small ones can be far off, and in four salts with nearly degenerate d orbitals Fe's Mössbauer splittings were mostly 1.6 to 3 times too large."}, "notes": ["The gradients are for atoms at rest. Vzz is the tensor's principal value of largest size. A coupling is the size of eQVzz/h, for the isotope's tabulated quadrupole moment Q (Stone, IAEA, INDC(NDS)-0833, 2021). A site's number counts its element's sites in the structure's order.", "Spin–orbit coupling is left out, which can move the gradients at and beside Pa, Np and Te. In our tests it moved some heavy elements' by next to nothing, and Bi's in Bi₂Se₃ by over half.", "The gradients are those of the magnetic state, whose order, uneven filling of the orbitals or slight distortion can give a site a gradient or an asymmetry that the structure's symmetry forbids. Where it makes a site's atoms differ, the largest is given. An NQR line leaves out the hyperfine field of that order, which would split it.", "The remaining notes are on the crystal's structure and ground state.", "Few compounds of Pa have been made, so a missing competing phase is likelier than usual.", "A partly filled 5f shell has several states in r²SCAN, and a calculation can end in one that is up to 0.1 eV per atom above the lowest, with another gap and another ranking of the magnetic orders. In our tests, r²SCAN's volumes for metals with moments on uranium, plutonium or americium ran from 6% too small to 15% too large.", "The ground state's moments on protactinium and neptunium are the spins alone, without the orbital moments that spin–orbit coupling brings. The real moments on protactinium and neptunium, and their order, may be quite different, and in many such metals they vanish.", "DFT can miss strong correlation in the 5f bands of protactinium and neptunium, so the real states at the Fermi level may be quite different.", "r²SCAN+rVV10 can give a metal moments that are too large, or that the real one lacks, and can choose the wrong order."], "caution": "Some of these results are doubtful; see the notes after them.", "values": {"sites": {"Li1": {"Vzz_1e21_V_per_m2": 0.01}, "Li2": {"Vzz_1e21_V_per_m2": -0.01}, "Pa": {"Vzz_1e21_V_per_m2": null}, "Np": {"Vzz_1e21_V_per_m2": null}, "Te1": {"Vzz_1e21_V_per_m2": 1.38, "asymmetry": 0.82}, "Te2": {"Vzz_1e21_V_per_m2": 0.96, "asymmetry": 0.74}}}, "structure": {"cell": {"a": 7.603, "b": 13.137, "c": 7.516, "beta": 109.51}, "sites": [["Li", "2a", 0, 0, 0], ["Li", "4g", 0, 0.3334, 0], ["Pa", "2d", 0, 0.5, 0.5], ["Np", "4h", 0, 0.1681, 0.5], ["Te", "4i", 0.2565, 0, 0.7611], ["Te", "8j", 0.2467, 0.1646, 0.2363]], "relaxed_in": "r²SCAN+rVV10", "starting_structure": "a calculated one from the Alexandria database"}, "ground_state": {"method": "r²SCAN+rVV10", "program": "dft", "energy_above_hull_meV_per_atom": 30, "magnetic_order": "ferromagnetic", "kind_of_order_is_decided_in_this_method": false}, "notes_on_the_results": {"notes": ["In 10²¹ V/m², Vzz comes out as −5.23 (asymmetry 0.63) at Pa and −2.33 (asymmetry 0.88) at Np. That isn't given as a value, since the f shell may be partly filled, and this calculation can't be relied on for which of its orbitals are filled.", "At Te1 and Te2, a coarser mesh of k-points may change the gradient by up to a quarter, or by 0.04 × 10²¹ V/m² where it is small.", "At Li1 the asymmetry comes out as 0.35, with Vzz at 80° to its shortest bond (to Te), and 7Li's coupling and highest NQR line as 0.012 and 0.006 MHz. Only Vzz is given as a value, and it shows only that the gradient is near zero, since in a metal so small a one may be mostly the k-mesh's noise.", "At Li2 the asymmetry comes out as 0.76, with Vzz towards a neighbouring Te, and 7Li's coupling and highest NQR line as 0.0057 and 0.0031 MHz. Only Vzz is given as a value, and it shows only that the gradient is near zero, since in a metal so small a one may be mostly the k-mesh's noise.", "Where the asymmetry is near 1, Vzz's sign and axis say little.", "The remaining notes are on the crystal's structure and ground state.", "The magnetic order is undecided, since the lowest states are too close to rank with confidence."]}, "run_times": {"this_property": ["r²SCAN+rVV10 single point with electric field gradients, 2 runs (12 atoms, spin-polarised): 5.0 min (294 k-points) and 6.2 min (576 k-points) on 16 vCPUs (Intel Xeon)."]}}